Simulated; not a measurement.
{"material": "Rh₂Ge on β-Ga₂O₃(001)", "family": "contacts to zinc oxide and gallium oxide", "design": {"semiconductor": "beta-Ga2O3", "face": "(001)", "contact": "Rh2Ge"}, "name": "Rh₂Ge on β-Ga₂O₃(001)", "semiconductor": "beta-Ga2O3", "semiconductor_face": "(001)", "contact": "Rh2Ge", "contact_structure": "Co₂Si type", "contact_space_group": "Pnma", "spin": "none, so any magnetic order is left out", "terminating_element": null, "segregated_element": null, "method": "Periodic cells of alternating semiconductor and contact, each with two interfaces and its own orientation of the contact, which takes the strain. The learned potential PET-MAD chose each cell's endings and arrangement. The DFT code then relaxed all but the semiconductor's middle in r²SCAN (PAW, 480 eV). A barrier joins r²SCAN's Fermi level to the bulk's HSE06 band edges through the electrostatic potential in that middle. It and the interface energy are means of the cell's two interfaces. The interface energy is against the bulk semiconductor and the strained contact, whose strain energy is the learned potential's, at the chemical potentials given, which are in the middle of any range that is left free, and against the pure element for any added atoms. That with no reservoir has each cell at the potentials that favour it least, of those that the two crystals allow. A relaxation has settled once its forces are under 0.12 eV/Å and the next step promises under 0.03 eV, or once they are under 0.35 eV/Å and two steps have gained under 0.03 eV.", "check_against_measurements": {"summary": "This method failed its comparison with measurements on such contacts. Against published electron barriers of 28 contacts on ZnO and β-Ga₂O₃, it was 0.57 eV off (root mean square), and 0.28 eV too low on average. The difference between two contacts was 0.75 eV off, which is worse than the 0.25 eV of predicting none, as it makes barriers vary with the metal far more than measured ones do. Compounds and interface energies are unchecked. That comparison came before the search was made to favour stoichiometric faces, and a rerun of most of its cases was still worse than predicting none. The calculated gaps of ZnO and β-Ga₂O₃ are only 2.50 and 4.19 eV, against a measured 3.35 (as quoted in Allen's thesis, University of Canterbury, 2008) and 4.88 (as quoted by Mock et al., Physical Review B 96, 245205, 2017), so hole barriers are probably too low. So these values are this method's, and aren't known to be a real contact's.", "properties": {}}, "notes": ["every interface is clean and at 0 K; the search lets the outer 3 to 4 Å of each crystal mix, which for a reactive metal can take up most or all of the contact, as that may be only 11 Å thick", "the search is short and can miss the lowest arrangement, and the barriers have no image lowering or band bending", "the k-mesh is shifted to leave out the zone's centre, so states at a band's very edge aren't sampled; a negative barrier means that the Fermi level lies in the band, and its size is rough", "in choosing the cells, any more or less O than a stoichiometric face has was priced at whichever end of the semiconductor's range of chemical potentials favours it least"], "caution": "Some of these results are doubtful; see the notes after them.", "electron_barrier_eV": 1.26, "hole_barrier_eV": 2.93, "hse06_band_gap_eV": 4.19, "interface_energy_J_per_m2": 1.76, "interface_energy_with_no_reservoir_J_per_m2": 2.0, "values_are": "means over the cells", "cells_without_a_result": 0, "barrier_standard_error_eV": 0.19, "barrier_standard_error_is": "from the 0.27 eV by which such a contact's cells usually scatter", "chemical_potentials_against_the_elements_eV": {"Ga": -2.61, "O": -1.74, "Rh": -0.35, "Ge": -0.7}, "cells": [{"contact_face": "(101)", "contact_strains_percent": [4.7, -5.2], "area_angstrom2": 74.5, "formula": "Ga64Ge25O96Rh43", "electron_barrier_eV": 1.44, "hole_barrier_eV": 2.75, "interface_energy_J_per_m2": 1.72, "rough_electron_barriers_at_the_semiconductors_upper_and_lower_faces_from_the_field_in_its_middle_eV": [1.5, 1.37], "k_mesh": [4, 4, 1], "largest_force_eV_per_angstrom": 0.11, "relaxation_settled": true, "thickest_mixed_layer_angstrom": 0.0, "contact_atoms": 68, "contact_atoms_over_3.6_angstrom_from_the_semiconductors": 46, "structure_from_the_learned_potential": {"lattice_angstrom": [[4.557, 6.128, 0.0], [-7.596, 6.128, 0.0], [5.119, -1.171, 36.105]], "species": ["Rh", "Rh", "Rh", "Rh", "Rh", "Rh", "Ge", "Ge", "Ge", "Ge", "Rh", "Rh", "Ge", "Ge", "Rh", "Rh", "Rh", "O", "O", "O", "O", "Ga", "Ga", "Ga", "Ga", "O", "O", "O", "O", "Ga", "Ga", "Ga", "Ga", "O", "O", "O", "O", "O", "O", "O", "O", "Ga", "Ga", "Ga", "Ga", "O", "O", "O", "O", "Ga", "Ga", "Ga", "Ga", "O", "O", "O", "O", "O", "O", "O", "O", "Ga", "Ga", "Ga", "Ga", "O", "O", "O", "O", "Ga", "Ga", "Ga", "Ga", "O", "O", "O", "O", "O", "O", "O", "O", "Ga", "Ga", "Ga", "Ga", "O", "O", "O", "O", "Ga", "Ga", "Ga", "Ga", "O", "O", "O", "O", "O", "O", "O", "O", "Ga", "Ga", "Ga", "Ga", "O", "O", "O", "O", "Ga", "Ga", "Ga", "Ga", "O", "O", "O", "O", "O", "O", "O", "O", "Ga", "Ga", "Ga", "Ga", "O", "O", "O", "O", "Ga", "Ga", "Ga", "Ga", "O", "O", "O", "O", "O", "O", "O", "O", "Ga", "Ga", "Ga", "Ga", "O", "O", "O", "O", "Ga", "Ga", "Ga", "Ga", "O", "O", "O", "O", "O", "O", "O", "O", "Ga", "Ga", "Ga", "Ga", "O", "O", "O", "O", "Ga", "Ga", "Ga", "Ga", "O", "O", "O", "O", "Ge", "Rh", "Rh", "Rh", "Ge", "Ge", "Rh", "Rh", "Rh", "Ge", "Ge", "Rh", "Ge", "Ge", "Rh", "Rh", "Rh", "Rh", "Rh", "Ge", "Ge", "Rh", "Rh", "Rh", "Rh", "Ge", "Ge", "Rh", "Rh", "Rh", "Rh", "Rh", "Rh", "Ge", "Ge", "Ge", "Ge", "Rh", "Rh", "Rh", "Rh", "Rh", "Rh", "Ge", "Ge", "Rh", "Rh", "Rh", "Rh", "Ge", "Ge"], "cartesian_positions_angstrom": [[-1.608, 8.278, -14.684], [-3.868, 5.226, -14.552], [-2.158, 11.23, -14.269], [-1.556, 3.378, -14.315], [0.794, 6.349, -14.208], [-4.572, 8.033, -13.978], [3.415, 6.643, -13.903], [1.098, 3.545, -13.729], [-2.873, 9.352, -12.832], [-5.413, 6.212, -12.59], [-2.468, 6.746, -12.618], [-0.315, 9.635, -12.636], [-2.643, 4.303, -12.364], [-0.117, 7.249, -12.204], [2.828, 4.561, -12.159], [2.289, 7.866, -12.18], [-0.285, 4.644, -12.083], [-5.97, 6.244, -10.85], [2.961, 6.276, -10.799], [-2.99, 6.282, -10.614], [-0.021, 6.307, -10.583], [1.521, 3.449, -10.314], [-3.144, 9.495, -10.223], [-0.036, 9.524, -10.192], [-1.406, 3.401, -10.113], [0.079, 2.305, -9.894], [-4.625, 8.469, -9.846], [1.563, 8.504, -9.86], [-1.588, 8.551, -9.771], [0.013, 0.427, -9.626], [-4.534, 6.59, -9.508], [1.546, 6.581, -9.404], [-1.575, 6.641, -9.379], [-3.051, 10.855, -8.928], [-4.548, 4.692, -8.844], [1.502, 4.688, -8.833], [-1.502, 4.693, -8.771], [-6.077, 6.72, -8.172], [3.048, 6.747, -8.13], [-0.006, 6.772, -8.08], [-3.051, 6.746, -8.046], [-6.074, 4.855, -7.439], [3.03, 4.843, -7.428], [0.004, 4.835, -7.396], [-3.038, 4.842, -7.39], [0.002, 2.921, -7.124], [-4.562, 9.069, -7.122], [-3.033, 2.933, -7.112], [-1.524, 9.087, -7.09], [-6.075, 8.054, -6.836], [-1.514, 1.941, -6.793], [-0.005, 8.102, -6.772], [-3.043, 8.105, -6.77], [-3.042, 11.33, -6.288], [-4.564, 5.209, -6.267], [1.522, 5.218, -6.267], [-1.513, 5.214, -6.253], [-0.001, 7.607, -5.021], [-1.52, 1.473, -5.03], [-3.039, 7.607, -5.02], [-6.076, 7.609, -5.052], [-3.038, 10.878, -4.484], [-4.557, 4.751, -4.484], [1.519, 4.751, -4.484], [-1.519, 4.751, -4.484], [0.0, 3.757, -4.196], [-4.557, 9.885, -4.196], [-3.038, 3.757, -4.196], [-1.519, 9.885, -4.196], [0.0, 1.848, -3.866], [-4.557, 7.976, -3.866], [1.519, 7.976, -3.866], [-1.519, 7.976, -3.866], [-3.038, 12.213, -3.178], [-4.557, 6.085, -3.178], [1.519, 6.085, -3.178], [-1.519, 6.085, -3.178], [0.0, 8.141, -2.462], [-1.519, 2.013, -2.462], [-3.038, 8.141, -2.462], [-6.076, 8.141, -2.462], [0.0, 6.251, -1.775], [3.038, 6.251, -1.775], [-3.038, 6.251, -1.775], [-6.076, 6.251, -1.775], [0.0, 4.341, -1.445], [3.038, 4.341, -1.445], [-3.038, 4.341, -1.445], [-1.519, 10.469, -1.445], [0.0, 9.476, -1.156], [-1.519, 3.348, -1.156], [-3.038, 9.476, -1.156], [1.519, 3.348, -1.156], [0.0, 0.476, -0.616], [-4.557, 6.604, -0.616], [1.519, 6.604, -0.616], [-1.519, 6.604, -0.616], [0.0, 9.008, 0.616], [-1.519, 2.88, 0.616], [-3.038, 9.008, 0.616], [1.519, 2.88, 0.616], [0.0, 0.008, 1.156], [-4.557, 6.136, 1.156], [1.519, 6.136, 1.156], [-1.519, 6.136, 1.156], [0.0, 5.143, 1.445], [3.038, 5.143, 1.445], [-3.038, 5.143, 1.445], [-6.076, 5.143, 1.445], [0.0, 3.233, 1.775], [-4.557, 9.361, 1.775], [-3.038, 3.233, 1.775], [-1.519, 9.361, 1.775], [0.0, 1.343, 2.462], [-4.557, 7.471, 2.462], [1.519, 7.471, 2.462], [-1.519, 7.471, 2.462], [0.0, 9.527, 3.178], [-1.519, 3.399, 3.178], [-3.038, 9.527, 3.178], [1.519, 3.399, 3.178], [0.0, 7.636, 3.866], [-1.519, 1.509, 3.866], [-3.038, 7.636, 3.866], [-6.076, 7.636, 3.866], [0.0, 5.727, 4.196], [3.038, 5.727, 4.196], [-3.038, 5.727, 4.196], [-6.076, 5.727, 4.196], [-4.557, 4.734, 4.484], [-1.519, 4.734, 4.484], [-3.038, 10.861, 4.484], [1.519, 4.734, 4.484], [-0.004, 1.888, 5.03], [-4.554, 8.013, 5.015], [1.521, 8.006, 5.034], [-1.518, 8.001, 5.029], [-4.555, 4.264, 6.264], [-1.522, 4.295, 6.287], [-3.04, 10.397, 6.262], [1.515, 4.278, 6.266], [-4.557, 7.507, 6.762], [-1.51, 7.502, 6.784], [1.526, 7.548, 6.806], [-0.002, 1.428, 6.802], [-6.085, 6.538, 7.047], [-3.037, 6.528, 7.1], [0.015, 6.539, 7.112], [3.044, 6.562, 7.134], [3.042, 4.653, 7.397], [-1.523, 10.768, 7.4], [-0.005, 4.637, 7.434], [-3.042, 4.628, 7.436], [-4.556, 8.855, 8.053], [-1.52, 8.846, 8.088], [-3.024, 2.751, 8.125], [-0.022, 2.755, 8.125], [1.543, 4.785, 8.814], [-4.596, 4.775, 8.816], [-3.048, 10.911, 8.834], [-1.494, 4.783, 8.956], [-3.03, 8.933, 9.353], [1.514, 2.889, 9.414], [0.04, 9.017, 9.486], [-1.553, 2.944, 9.65], [-6.101, 7.138, 9.683], [-3.079, 7.048, 9.801], [-0.033, 7.131, 9.824], [3.004, 7.138, 9.928], [-4.644, 6.104, 10.137], [1.454, 6.087, 10.17], [-3.001, 12.235, 10.186], [-1.537, 6.111, 10.326], [-4.478, 9.202, 10.597], [-1.581, 9.316, 10.67], [-3.127, 3.256, 10.744], [0.136, 3.123, 10.776], [-4.326, 10.156, 12.089], [0.864, 4.683, 12.142], [-6.126, 5.078, 12.177], [3.205, 6.378, 12.326], [-1.476, 8.522, 12.359], [-3.842, 5.702, 12.599], [0.587, 2.085, 12.635], [-1.53, 6.139, 12.806], [-3.754, 3.236, 12.815], [0.939, 6.834, 13.181], [-1.219, 3.568, 13.323], [-2.979, 9.494, 14.027], [0.164, 0.055, 14.112], [2.009, 3.339, 14.266], [-5.033, 6.791, 14.349], [-2.257, 1.914, 14.791], [0.056, 5.022, 14.852], [-0.516, 7.899, 14.894], [-2.813, 4.833, 14.936], [-2.788, 7.257, 15.344], [-5.107, 4.167, 15.217], [2.738, 5.377, 15.39], [0.311, 2.194, 15.495], [-4.53, 8.7, 16.366], [-6.765, 5.554, 16.332], [0.94, 6.732, 16.737], [-1.338, 3.687, 16.757], [-1.379, 6.126, 17.044], [-3.662, 3.07, 17.012], [-1.894, 9.027, 17.157], [-4.193, 5.976, 17.162], [0.966, 4.294, 17.364], [-1.368, 1.246, 17.436], [-4.019, 10.738, 17.623], [-6.27, 7.592, 17.656], [-2.82, 7.356, 18.717], [-5.052, 4.234, 18.732], [-0.107, 7.558, 19.021], [-2.407, 4.512, 19.044], [-4.886, 8.998, 19.19], [-7.184, 5.905, 19.214], [2.134, 5.736, 19.377], [-0.108, 2.757, 19.367], [-0.179, 5.194, 19.878], [-2.434, 2.092, 19.76], [-2.247, 9.336, 20.027], [-4.558, 6.261, 19.984], [-1.953, 6.637, 20.924], [-4.202, 3.436, 20.961], [-4.021, 10.79, 21.122], [-6.314, 7.692, 21.045]]}, "structure_relaxed_in_r2scan": {"lattice_angstrom": [[4.557, 6.128, 0.0], [-7.596, 6.128, 0.0], [5.222, -1.266, 36.133]], "species": ["Rh", "Rh", "Rh", "Rh", "Rh", "Rh", "Ge", "Ge", "Ge", "Ge", "Rh", "Rh", "Ge", "Ge", "Rh", "Rh", "Rh", "O", "O", "O", "O", "Ga", "Ga", "Ga", "Ga", "O", "O", "O", "O", "Ga", "Ga", "Ga", "Ga", "O", "O", "O", "O", "O", "O", "O", "O", "Ga", "Ga", "Ga", "Ga", "O", "O", "O", "O", "Ga", "Ga", "Ga", "Ga", "O", "O", "O", "O", "O", "O", "O", "O", "Ga", "Ga", "Ga", "Ga", "O", "O", "O", "O", "Ga", "Ga", "Ga", "Ga", "O", "O", "O", "O", "O", "O", "O", "O", "Ga", "Ga", "Ga", "Ga", "O", "O", "O", "O", "Ga", "Ga", "Ga", "Ga", "O", "O", "O", "O", "O", "O", "O", "O", "Ga", "Ga", "Ga", "Ga", "O", "O", "O", "O", "Ga", "Ga", "Ga", "Ga", "O", "O", "O", "O", "O", "O", "O", "O", "Ga", "Ga", "Ga", "Ga", "O", "O", "O", "O", "Ga", "Ga", "Ga", "Ga", "O", "O", "O", "O", "O", "O", "O", "O", "Ga", "Ga", "Ga", "Ga", "O", "O", "O", "O", "Ga", "Ga", "Ga", "Ga", "O", "O", "O", "O", "O", "O", "O", "O", "Ga", "Ga", "Ga", "Ga", "O", "O", "O", "O", "Ga", "Ga", "Ga", "Ga", "O", "O", "O", "O", "Ge", "Rh", "Rh", "Rh", "Ge", "Ge", "Rh", "Rh", "Rh", "Ge", "Ge", "Rh", "Ge", "Ge", "Rh", "Rh", "Rh", "Rh", "Rh", "Ge", "Ge", "Rh", "Rh", "Rh", "Rh", "Ge", "Ge", "Rh", "Rh", "Rh", "Rh", "Rh", "Rh", "Ge", "Ge", "Ge", "Ge", "Rh", "Rh", "Rh", "Rh", "Rh", "Rh", "Ge", "Ge", "Rh", "Rh", "Rh", "Rh", "Ge", "Ge"], "cartesian_positions_angstrom": [[-1.556, 8.238, -14.689], [-3.857, 5.231, -14.587], [-2.116, 11.213, -14.287], [-1.542, 3.336, -14.298], [0.892, 6.273, -14.126], [-4.574, 7.975, -13.976], [3.504, 6.608, -13.87], [1.115, 3.524, -13.698], [-2.877, 9.315, -12.876], [-5.36, 6.133, -12.566], [-2.476, 6.673, -12.639], [-0.345, 9.662, -12.634], [-2.658, 4.255, -12.372], [-0.11, 7.264, -12.216], [2.834, 4.557, -12.17], [2.372, 7.85, -12.208], [-0.298, 4.631, -12.055], [-5.964, 6.275, -10.844], [2.961, 6.259, -10.75], [-2.986, 6.322, -10.595], [-0.02, 6.32, -10.597], [1.496, 3.449, -10.316], [-3.15, 9.5, -10.223], [-0.037, 9.542, -10.192], [-1.431, 3.379, -10.095], [0.064, 2.307, -9.847], [-4.635, 8.494, -9.821], [1.541, 8.508, -9.811], [-1.589, 8.568, -9.763], [0.01, 0.432, -9.63], [-4.533, 6.613, -9.508], [1.544, 6.592, -9.413], [-1.569, 6.658, -9.385], [-3.047, 10.862, -8.912], [-4.55, 4.71, -8.823], [1.493, 4.699, -8.822], [-1.506, 4.701, -8.762], [-6.076, 6.732, -8.155], [3.039, 6.752, -8.105], [-0.012, 6.781, -8.07], [-3.049, 6.762, -8.036], [-6.072, 4.871, -7.446], [3.028, 4.86, -7.436], [0.0, 4.852, -7.405], [-3.04, 4.86, -7.399], [-0.002, 2.94, -7.086], [-4.564, 9.088, -7.092], [-3.033, 2.954, -7.071], [-1.523, 9.106, -7.062], [-6.077, 8.07, -6.838], [-1.517, 1.952, -6.793], [-0.005, 8.116, -6.776], [-3.043, 8.122, -6.771], [-3.042, 11.329, -6.279], [-4.564, 5.216, -6.255], [1.519, 5.22, -6.256], [-1.515, 5.222, -6.243], [-0.001, 7.624, -5.014], [-1.52, 1.487, -5.02], [-3.039, 7.626, -5.012], [-6.075, 7.626, -5.042], [-3.038, 10.878, -4.484], [-4.557, 4.751, -4.484], [1.519, 4.751, -4.484], [-1.519, 4.751, -4.484], [0.0, 3.757, -4.196], [-4.557, 9.885, -4.196], [-3.038, 3.757, -4.196], [-1.519, 9.885, -4.196], [0.0, 1.848, -3.866], [-4.557, 7.976, -3.866], [1.519, 7.976, -3.866], [-1.519, 7.976, -3.866], [-3.038, 12.213, -3.178], [-4.557, 6.085, -3.178], [1.519, 6.085, -3.178], [-1.519, 6.085, -3.178], [0.0, 8.141, -2.462], [-1.519, 2.013, -2.462], [-3.038, 8.141, -2.462], [-6.076, 8.141, -2.462], [0.0, 6.251, -1.775], [3.038, 6.251, -1.775], [-3.038, 6.251, -1.775], [-6.076, 6.251, -1.775], [0.0, 4.341, -1.445], [3.038, 4.341, -1.445], [-3.038, 4.341, -1.445], [-1.519, 10.469, -1.445], [0.0, 9.476, -1.156], [-1.519, 3.348, -1.156], [-3.038, 9.476, -1.156], [1.519, 3.348, -1.156], [0.0, 0.476, -0.616], [-4.557, 6.604, -0.616], [1.519, 6.604, -0.616], [-1.519, 6.604, -0.616], [0.0, 9.008, 0.616], [-1.519, 2.88, 0.616], [-3.038, 9.008, 0.616], [1.519, 2.88, 0.616], [0.0, 0.008, 1.156], [-4.557, 6.136, 1.156], [1.519, 6.136, 1.156], [-1.519, 6.136, 1.156], [0.0, 5.143, 1.445], [3.038, 5.143, 1.445], [-3.038, 5.143, 1.445], [-6.076, 5.143, 1.445], [0.0, 3.233, 1.775], [-4.557, 9.361, 1.775], [-3.038, 3.233, 1.775], [-1.519, 9.361, 1.775], [0.0, 1.343, 2.462], [-4.557, 7.471, 2.462], [1.519, 7.471, 2.462], [-1.519, 7.471, 2.462], [0.0, 9.527, 3.178], [-1.519, 3.399, 3.178], [-3.038, 9.527, 3.178], [1.519, 3.399, 3.178], [0.0, 7.636, 3.866], [-1.519, 1.509, 3.866], [-3.038, 7.636, 3.866], [-6.076, 7.636, 3.866], [0.0, 5.727, 4.196], [3.038, 5.727, 4.196], [-3.038, 5.727, 4.196], [-6.076, 5.727, 4.196], [-4.557, 4.734, 4.484], [-1.519, 4.734, 4.484], [-3.038, 10.861, 4.484], [1.519, 4.734, 4.484], [-0.003, 1.878, 5.018], [-4.555, 7.999, 5.007], [1.518, 7.997, 5.025], [-1.52, 7.986, 5.023], [-4.559, 4.272, 6.257], [-1.526, 4.304, 6.279], [-3.043, 10.398, 6.25], [1.512, 4.284, 6.256], [-4.565, 7.508, 6.767], [-1.517, 7.504, 6.794], [1.519, 7.556, 6.812], [-0.006, 1.435, 6.804], [-6.092, 6.537, 7.026], [-3.045, 6.527, 7.08], [0.01, 6.541, 7.088], [3.038, 6.561, 7.082], [3.036, 4.657, 7.398], [-1.529, 10.766, 7.404], [-0.011, 4.641, 7.441], [-3.045, 4.63, 7.448], [-4.56, 8.865, 8.043], [-1.535, 8.853, 8.085], [-3.048, 2.764, 8.116], [-0.017, 2.77, 8.102], [1.532, 4.801, 8.804], [-4.608, 4.785, 8.809], [-3.054, 10.928, 8.804], [-1.512, 4.796, 8.94], [-3.045, 8.948, 9.356], [1.501, 2.906, 9.414], [0.028, 9.03, 9.508], [-1.573, 2.972, 9.668], [-6.111, 7.162, 9.668], [-3.092, 7.067, 9.793], [-0.052, 7.142, 9.816], [2.989, 7.17, 9.814], [-4.662, 6.129, 10.128], [1.45, 6.117, 10.167], [-3.024, 12.271, 10.152], [-1.553, 6.123, 10.35], [-4.497, 9.247, 10.583], [-1.609, 9.332, 10.676], [-3.14, 3.264, 10.754], [0.114, 3.147, 10.761], [-4.364, 10.222, 12.066], [0.82, 4.688, 12.175], [-6.162, 5.035, 12.119], [3.148, 6.435, 12.226], [-1.531, 8.535, 12.389], [-3.863, 5.682, 12.572], [0.446, 2.126, 12.648], [-1.558, 6.153, 12.838], [-3.846, 3.254, 12.896], [0.904, 6.829, 13.222], [-1.335, 3.612, 13.335], [-3.078, 9.536, 13.99], [0.042, 0.041, 14.073], [1.944, 3.377, 14.24], [-5.077, 6.684, 14.355], [-2.262, 1.866, 14.8], [0.037, 5.002, 14.874], [-0.552, 7.891, 14.954], [-2.79, 4.853, 14.982], [-2.84, 7.28, 15.37], [-5.095, 4.174, 15.233], [2.713, 5.336, 15.52], [0.313, 2.168, 15.507], [-4.574, 8.71, 16.312], [-6.803, 5.547, 16.284], [0.948, 6.71, 16.716], [-1.352, 3.676, 16.748], [-1.4, 6.139, 17.048], [-3.686, 3.074, 16.996], [-1.953, 9.027, 17.177], [-4.255, 5.989, 17.185], [0.929, 4.255, 17.454], [-1.37, 1.266, 17.491], [-3.979, 10.685, 17.665], [-6.277, 7.569, 17.659], [-2.747, 7.274, 18.754], [-4.975, 4.143, 18.754], [0.012, 7.484, 19.006], [-2.307, 4.407, 19.045], [-4.742, 8.872, 19.188], [-7.009, 5.766, 19.218], [2.272, 5.627, 19.434], [0.022, 2.624, 19.461], [-0.057, 5.094, 19.853], [-2.311, 1.975, 19.81], [-2.088, 9.202, 20.109], [-4.396, 6.105, 20.067], [-1.812, 6.534, 20.928], [-4.059, 3.327, 20.957], [-3.861, 10.658, 21.133], [-6.17, 7.55, 21.063]]}}, {"contact_face": "(101)", "contact_strains_percent": [4.7, -5.2], "area_angstrom2": 74.5, "formula": "Ga64Ge28O96Rh50", "electron_barrier_eV": 1.08, "hole_barrier_eV": 3.1, "interface_energy_J_per_m2": 1.79, "k_mesh": [4, 4, 1], "largest_force_eV_per_angstrom": 0.089, "relaxation_settled": true, "thickest_mixed_layer_angstrom": 0.0, "contact_atoms": 78, "contact_atoms_over_3.6_angstrom_from_the_semiconductors": 58, "structure_from_the_learned_potential": {"lattice_angstrom": [[4.557, 6.128, 0.0], [-7.596, 6.128, 0.0], [1.618, -0.006, 38.148]], "species": ["Rh", "Rh", "Rh", "Rh", "Rh", "Rh", "Ge", "Ge", "Ge", "Rh", "Rh", "Rh", "Ge", "Rh", "Ge", "Rh", "Ge", "O", "O", "O", "O", "Ga", "Ga", "Ga", "Ga", "O", "O", "O", "O", "Ga", "Ga", "Ga", "Ga", "O", "O", "O", "O", "O", "O", "O", "O", "Ga", "Ga", "Ga", "Ga", "O", "O", "O", "O", "Ga", "Ga", "Ga", "Ga", "O", "O", "O", "O", "O", "O", "O", "O", "Ga", "Ga", "Ga", "Ga", "O", "O", "O", "O", "Ga", "Ga", "Ga", "Ga", "O", "O", "O", "O", "O", "O", "O", "O", "Ga", "Ga", "Ga", "Ga", "O", "O", "O", "O", "Ga", "Ga", "Ga", "Ga", "O", "O", "O", "O", "O", "O", "O", "O", "Ga", "Ga", "Ga", "Ga", "O", "O", "O", "O", "Ga", "Ga", "Ga", "Ga", "O", "O", "O", "O", "O", "O", "O", "O", "Ga", "Ga", "Ga", "Ga", "O", "O", "O", "O", "Ga", "Ga", "Ga", "Ga", "O", "O", "O", "O", "O", "O", "O", "O", "Ga", "Ga", "Ga", "Ga", "O", "O", "O", "O", "Ga", "Ga", "Ga", "Ga", "O", "O", "O", "O", "O", "O", "O", "O", "Ga", "Ga", "Ga", "Ga", "O", "O", "O", "O", "Ga", "Ga", "Ga", "Ga", "O", "O", "O", "O", "Ge", "Ge", "Rh", "Rh", "Ge", "Rh", "Rh", "Ge", "Rh", "Rh", "Rh", "Ge", "Ge", "Rh", "Rh", "Rh", "Rh", "Rh", "Rh", "Ge", "Ge", "Ge", "Ge", "Rh", "Rh", "Rh", "Rh", "Rh", "Rh", "Ge", "Ge", "Rh", "Rh", "Rh", "Rh", "Ge", "Ge", "Rh", "Rh", "Rh", "Rh", "Rh", "Rh", "Ge", "Ge", "Ge", "Ge", "Rh", "Rh", "Rh", "Rh", "Rh", "Rh", "Ge", "Ge", "Rh", "Rh", "Rh", "Rh", "Ge", "Ge"], "cartesian_positions_angstrom": [[-4.149, 3.539, -14.588], [-1.216, 3.675, -14.263], [0.856, 6.531, -14.22], [-6.412, 5.63, -14.233], [-4.455, 8.149, -14.179], [-1.924, 6.542, -14.159], [2.897, 5.075, -14.083], [0.653, 1.942, -13.796], [-2.771, 2.266, -12.921], [1.346, 3.915, -12.675], [-0.741, 8.556, -12.467], [3.536, 6.75, -12.555], [-0.505, 5.439, -12.364], [-3.179, 9.968, -12.551], [-3.059, 7.55, -12.262], [-3.05, 4.524, -12.057], [-5.647, 5.018, -12.056], [-3.077, 6.408, -10.775], [-0.116, 6.274, -10.736], [-5.98, 6.198, -10.674], [3.088, 6.22, -10.642], [-1.605, 3.398, -10.229], [1.513, 3.393, -10.32], [0.118, 9.504, -10.135], [-3.07, 9.557, -10.153], [-0.053, 2.392, -9.977], [-1.482, 8.522, -9.878], [1.54, 8.396, -9.736], [-4.585, 8.516, -9.789], [1.539, 6.51, -9.553], [-0.012, 0.49, -9.49], [-1.507, 6.623, -9.426], [-4.578, 6.638, -9.418], [-1.555, 4.706, -8.852], [1.493, 4.677, -8.884], [-4.526, 4.711, -8.806], [-3.01, 10.83, -8.803], [-0.006, 6.729, -8.116], [-3.034, 6.776, -8.124], [-6.097, 6.773, -8.118], [3.051, 6.72, -8.083], [-0.002, 4.831, -7.438], [-3.038, 4.833, -7.4], [3.04, 4.853, -7.413], [-1.519, 10.972, -7.405], [-0.015, 2.93, -7.147], [-1.505, 9.058, -7.119], [-3.042, 2.935, -7.075], [-4.556, 9.078, -7.091], [0.006, 8.057, -6.793], [-1.525, 1.936, -6.796], [-6.084, 8.103, -6.792], [-3.036, 8.1, -6.782], [-3.03, 11.335, -6.259], [-4.559, 5.234, -6.263], [1.51, 5.194, -6.276], [-1.519, 5.211, -6.273], [-0.002, 7.596, -5.027], [-1.518, 1.475, -5.027], [-3.037, 7.603, -5.028], [-6.079, 7.614, -5.033], [-3.038, 10.878, -4.484], [-4.557, 4.751, -4.484], [1.519, 4.751, -4.484], [-1.519, 4.751, -4.484], [0.0, 3.757, -4.196], [-4.557, 9.885, -4.196], [-3.038, 3.757, -4.196], [-1.519, 9.885, -4.196], [0.0, 1.848, -3.866], [-4.557, 7.976, -3.866], [1.519, 7.976, -3.866], [-1.519, 7.976, -3.866], [-3.038, 12.213, -3.178], [-4.557, 6.085, -3.178], [1.519, 6.085, -3.178], [-1.519, 6.085, -3.178], [0.0, 8.141, -2.462], [-1.519, 2.013, -2.462], [-3.038, 8.141, -2.462], [-6.076, 8.141, -2.462], [0.0, 6.251, -1.775], [3.038, 6.251, -1.775], [-3.038, 6.251, -1.775], [-6.076, 6.251, -1.775], [0.0, 4.341, -1.445], [3.038, 4.341, -1.445], [-3.038, 4.341, -1.445], [-1.519, 10.469, -1.445], [0.0, 9.476, -1.156], [-1.519, 3.348, -1.156], [-3.038, 9.476, -1.156], [1.519, 3.348, -1.156], [0.0, 0.476, -0.616], [-4.557, 6.604, -0.616], [1.519, 6.604, -0.616], [-1.519, 6.604, -0.616], [0.0, 9.008, 0.616], [-1.519, 2.88, 0.616], [-3.038, 9.008, 0.616], [1.519, 2.88, 0.616], [0.0, 0.008, 1.156], [-4.557, 6.136, 1.156], [1.519, 6.136, 1.156], [-1.519, 6.136, 1.156], [0.0, 5.143, 1.445], [3.038, 5.143, 1.445], [-3.038, 5.143, 1.445], [-6.076, 5.143, 1.445], [0.0, 3.233, 1.775], [-4.557, 9.361, 1.775], [-3.038, 3.233, 1.775], [-1.519, 9.361, 1.775], [0.0, 1.343, 2.462], [-4.557, 7.471, 2.462], [1.519, 7.471, 2.462], [-1.519, 7.471, 2.462], [0.0, 9.527, 3.178], [-1.519, 3.399, 3.178], [-3.038, 9.527, 3.178], [1.519, 3.399, 3.178], [0.0, 7.636, 3.866], [-1.519, 1.509, 3.866], [-3.038, 7.636, 3.866], [-6.076, 7.636, 3.866], [0.0, 5.727, 4.196], [3.038, 5.727, 4.196], [-3.038, 5.727, 4.196], [-6.076, 5.727, 4.196], [-4.557, 4.734, 4.484], [-1.519, 4.734, 4.484], [-3.038, 10.861, 4.484], [1.519, 4.734, 4.484], [0.005, 1.894, 5.019], [-4.558, 8.009, 5.033], [1.515, 8.013, 5.026], [-1.518, 8.002, 5.024], [-4.562, 4.28, 6.264], [-1.519, 4.301, 6.281], [-3.036, 10.402, 6.277], [1.522, 4.299, 6.286], [0.006, 1.394, 6.77], [1.524, 7.515, 6.78], [-4.555, 7.524, 6.79], [-1.518, 7.522, 6.779], [3.046, 6.532, 7.028], [-3.036, 6.548, 7.112], [-6.076, 6.544, 7.126], [0.002, 6.558, 7.159], [0.01, 4.661, 7.436], [3.04, 4.654, 7.437], [-3.052, 4.648, 7.41], [-1.514, 10.757, 7.424], [0.014, 2.75, 8.059], [-4.559, 8.855, 8.112], [-3.063, 2.731, 8.084], [-1.506, 8.848, 8.086], [1.53, 4.787, 8.926], [-4.535, 4.777, 8.83], [-1.513, 4.784, 8.866], [-3.058, 10.896, 8.863], [1.511, 2.852, 9.401], [-1.54, 2.877, 9.402], [0.008, 8.946, 9.458], [-3.028, 9.016, 9.493], [3.044, 7.117, 9.612], [-3.052, 7.127, 9.833], [-6.086, 7.065, 9.839], [0.043, 7.022, 10.009], [1.644, 6.125, 10.34], [-1.539, 6.074, 10.232], [-4.548, 6.022, 10.22], [-3.102, 12.201, 10.22], [-0.024, 3.138, 10.628], [-4.608, 9.254, 10.7], [-1.492, 9.356, 10.571], [-3.015, 3.126, 10.669], [2.53, 3.978, 12.198], [-0.125, 2.124, 12.112], [-3.021, 6.162, 12.296], [-5.956, 6.378, 12.332], [-3.027, 3.776, 12.422], [-0.852, 9.386, 12.439], [3.39, 6.092, 12.534], [-0.843, 7.023, 12.947], [1.349, 2.79, 13.807], [0.915, 5.577, 13.719], [-1.505, 2.696, 13.936], [-2.348, 10.712, 13.733], [-4.502, 7.343, 14.129], [-4.548, 4.95, 14.385], [-2.366, 8.299, 14.485], [0.458, 8.332, 14.718], [-1.862, 5.476, 14.705], [-4.378, 10.405, 14.94], [-7.144, 6.694, 14.942], [-0.045, 4.003, 15.396], [2.507, 6.758, 15.094], [-1.088, 7.224, 16.324], [-3.35, 4.058, 16.287], [-3.752, 6.86, 16.448], [-1.519, 10.044, 16.452], [1.007, 5.672, 16.779], [-1.356, 2.426, 16.802], [1.524, 2.626, 16.72], [3.734, 5.756, 17.121], [-3.757, 9.337, 17.166], [-6.035, 6.304, 17.193], [-1.613, 5.164, 17.567], [0.616, 8.288, 17.677], [-2.056, 7.994, 18.47], [-4.319, 4.896, 18.44], [0.122, 3.757, 18.63], [2.354, 6.861, 18.831], [2.432, 4.305, 18.966], [0.174, 1.324, 18.967], [-4.699, 7.605, 19.077], [-2.364, 10.695, 19.15], [0.137, 6.173, 19.54], [-2.122, 3.142, 19.57], [-2.558, 5.956, 19.742], [-0.267, 9.007, 19.825], [-3.668, 9.289, 20.601], [-6.114, 6.227, 20.717], [1.048, 2.987, 20.959], [3.393, 6.012, 20.956], [-1.704, 7.644, 21.345], [-3.932, 4.631, 21.299], [-1.107, 4.813, 21.536], [1.066, 7.822, 21.623], [1.169, 5.405, 21.939], [-1.176, 2.357, 21.84], [-4.391, 7.373, 21.86], [-1.973, 10.326, 22.107], [-4.692, 9.972, 22.714], [-7.036, 7.125, 22.863], [-2.524, 5.904, 23.138], [-0.318, 8.988, 23.348]]}, "structure_relaxed_in_r2scan": {"lattice_angstrom": [[4.557, 6.128, 0.0], [-7.596, 6.128, 0.0], [1.545, -0.008, 38.133]], "species": ["Rh", "Rh", "Rh", "Rh", "Rh", "Rh", "Ge", "Ge", "Ge", "Rh", "Rh", "Rh", "Ge", "Rh", "Ge", "Rh", "Ge", "O", "O", "O", "O", "Ga", "Ga", "Ga", "Ga", "O", "O", "O", "O", "Ga", "Ga", "Ga", "Ga", "O", "O", "O", "O", "O", "O", "O", "O", "Ga", "Ga", "Ga", "Ga", "O", "O", "O", "O", "Ga", "Ga", "Ga", "Ga", "O", "O", "O", "O", "O", "O", "O", "O", "Ga", "Ga", "Ga", "Ga", "O", "O", "O", "O", "Ga", "Ga", "Ga", "Ga", "O", "O", "O", "O", "O", "O", "O", "O", "Ga", "Ga", "Ga", "Ga", "O", "O", "O", "O", "Ga", "Ga", "Ga", "Ga", "O", "O", "O", "O", "O", "O", "O", "O", "Ga", "Ga", "Ga", "Ga", "O", "O", "O", "O", "Ga", "Ga", "Ga", "Ga", "O", "O", "O", "O", "O", "O", "O", "O", "Ga", "Ga", "Ga", "Ga", "O", "O", "O", "O", "Ga", "Ga", "Ga", "Ga", "O", "O", "O", "O", "O", "O", "O", "O", "Ga", "Ga", "Ga", "Ga", "O", "O", "O", "O", "Ga", "Ga", "Ga", "Ga", "O", "O", "O", "O", "O", "O", "O", "O", "Ga", "Ga", "Ga", "Ga", "O", "O", "O", "O", "Ga", "Ga", "Ga", "Ga", "O", "O", "O", "O", "Ge", "Ge", "Rh", "Rh", "Ge", "Rh", "Rh", "Ge", "Rh", "Rh", "Rh", "Ge", "Ge", "Rh", "Rh", "Rh", "Rh", "Rh", "Rh", "Ge", "Ge", "Ge", "Ge", "Rh", "Rh", "Rh", "Rh", "Rh", "Rh", "Ge", "Ge", "Rh", "Rh", "Rh", "Rh", "Ge", "Ge", "Rh", "Rh", "Rh", "Rh", "Rh", "Rh", "Ge", "Ge", "Ge", "Ge", "Rh", "Rh", "Rh", "Rh", "Rh", "Rh", "Ge", "Ge", "Rh", "Rh", "Rh", "Rh", "Ge", "Ge"], "cartesian_positions_angstrom": [[-4.046, 3.559, -14.58], [-1.141, 3.674, -14.166], [0.911, 6.533, -14.232], [-6.348, 5.651, -14.238], [-4.41, 8.157, -14.217], [-1.871, 6.56, -14.161], [2.98, 5.078, -14.093], [0.724, 1.934, -13.707], [-2.707, 2.265, -12.897], [1.403, 3.952, -12.677], [-0.626, 8.491, -12.505], [3.557, 6.741, -12.518], [-0.453, 5.449, -12.361], [-3.103, 9.947, -12.568], [-3.015, 7.562, -12.287], [-3.013, 4.556, -12.053], [-5.642, 5.022, -12.045], [-3.071, 6.43, -10.791], [-0.14, 6.33, -10.745], [-5.97, 6.2, -10.67], [3.065, 6.232, -10.613], [-1.617, 3.397, -10.222], [1.488, 3.396, -10.32], [0.081, 9.481, -10.139], [-3.068, 9.557, -10.158], [-0.064, 2.387, -9.955], [-1.509, 8.542, -9.77], [1.522, 8.407, -9.716], [-4.594, 8.532, -9.792], [1.522, 6.524, -9.542], [-0.019, 0.494, -9.482], [-1.519, 6.644, -9.422], [-4.579, 6.655, -9.424], [-1.561, 4.721, -8.844], [1.476, 4.686, -8.863], [-4.524, 4.715, -8.813], [-3.02, 10.839, -8.796], [-0.018, 6.74, -8.106], [-3.048, 6.783, -8.114], [-6.098, 6.779, -8.112], [3.045, 6.732, -8.068], [-0.006, 4.843, -7.443], [-3.043, 4.847, -7.411], [3.034, 4.866, -7.419], [-1.522, 10.985, -7.414], [-0.02, 2.945, -7.121], [-1.51, 9.08, -7.069], [-3.046, 2.951, -7.054], [-4.561, 9.091, -7.077], [0.003, 8.073, -6.792], [-1.53, 1.95, -6.794], [-6.088, 8.115, -6.795], [-3.04, 8.114, -6.783], [-3.033, 11.338, -6.253], [-4.562, 5.233, -6.26], [1.506, 5.195, -6.268], [-1.523, 5.21, -6.267], [-0.001, 7.609, -5.021], [-1.519, 1.491, -5.02], [-3.039, 7.618, -5.024], [-6.079, 7.629, -5.029], [-3.038, 10.878, -4.484], [-4.557, 4.751, -4.484], [1.519, 4.751, -4.484], [-1.519, 4.751, -4.484], [0.0, 3.757, -4.196], [-4.557, 9.885, -4.196], [-3.038, 3.757, -4.196], [-1.519, 9.885, -4.196], [0.0, 1.848, -3.866], [-4.557, 7.976, -3.866], [1.519, 7.976, -3.866], [-1.519, 7.976, -3.866], [-3.038, 12.213, -3.178], [-4.557, 6.085, -3.178], [1.519, 6.085, -3.178], [-1.519, 6.085, -3.178], [0.0, 8.141, -2.462], [-1.519, 2.013, -2.462], [-3.038, 8.141, -2.462], [-6.076, 8.141, -2.462], [0.0, 6.251, -1.775], [3.038, 6.251, -1.775], [-3.038, 6.251, -1.775], [-6.076, 6.251, -1.775], [0.0, 4.341, -1.445], [3.038, 4.341, -1.445], [-3.038, 4.341, -1.445], [-1.519, 10.469, -1.445], [0.0, 9.476, -1.156], [-1.519, 3.348, -1.156], [-3.038, 9.476, -1.156], [1.519, 3.348, -1.156], [0.0, 0.476, -0.616], [-4.557, 6.604, -0.616], [1.519, 6.604, -0.616], [-1.519, 6.604, -0.616], [0.0, 9.008, 0.616], [-1.519, 2.88, 0.616], [-3.038, 9.008, 0.616], [1.519, 2.88, 0.616], [0.0, 0.008, 1.156], [-4.557, 6.136, 1.156], [1.519, 6.136, 1.156], [-1.519, 6.136, 1.156], [0.0, 5.143, 1.445], [3.038, 5.143, 1.445], [-3.038, 5.143, 1.445], [-6.076, 5.143, 1.445], [0.0, 3.233, 1.775], [-4.557, 9.361, 1.775], [-3.038, 3.233, 1.775], [-1.519, 9.361, 1.775], [0.0, 1.343, 2.462], [-4.557, 7.471, 2.462], [1.519, 7.471, 2.462], [-1.519, 7.471, 2.462], [0.0, 9.527, 3.178], [-1.519, 3.399, 3.178], [-3.038, 9.527, 3.178], [1.519, 3.399, 3.178], [0.0, 7.636, 3.866], [-1.519, 1.509, 3.866], [-3.038, 7.636, 3.866], [-6.076, 7.636, 3.866], [0.0, 5.727, 4.196], [3.038, 5.727, 4.196], [-3.038, 5.727, 4.196], [-6.076, 5.727, 4.196], [-4.557, 4.734, 4.484], [-1.519, 4.734, 4.484], [-3.038, 10.861, 4.484], [1.519, 4.734, 4.484], [-0.002, 1.876, 5.013], [-4.559, 8.0, 5.02], [1.514, 7.992, 5.025], [-1.52, 7.989, 5.018], [-4.566, 4.27, 6.261], [-1.541, 4.297, 6.274], [-3.046, 10.407, 6.27], [1.506, 4.301, 6.272], [-0.01, 1.376, 6.77], [1.504, 7.508, 6.788], [-4.57, 7.514, 6.784], [-1.538, 7.52, 6.782], [3.026, 6.526, 7.051], [-3.053, 6.534, 7.083], [-6.087, 6.519, 7.046], [-0.019, 6.547, 7.132], [-0.018, 4.649, 7.429], [3.029, 4.64, 7.43], [-3.069, 4.639, 7.432], [-1.524, 10.748, 7.435], [-0.032, 2.742, 8.04], [-4.576, 8.863, 8.076], [-3.082, 2.714, 8.103], [-1.528, 8.844, 8.08], [1.486, 4.778, 8.873], [-4.566, 4.772, 8.839], [-1.549, 4.772, 8.863], [-3.071, 10.897, 8.864], [1.482, 2.839, 9.36], [-1.572, 2.855, 9.419], [-0.032, 8.956, 9.479], [-3.062, 9.02, 9.502], [3.026, 7.096, 9.703], [-3.107, 7.127, 9.782], [-6.125, 7.084, 9.679], [-0.002, 7.02, 9.994], [1.583, 6.099, 10.282], [-1.607, 6.085, 10.231], [-4.62, 6.082, 10.22], [-3.058, 12.199, 10.252], [-0.043, 3.108, 10.613], [-4.666, 9.285, 10.656], [-1.538, 9.294, 10.586], [-3.05, 3.111, 10.695], [2.469, 4.088, 12.123], [-0.059, 2.102, 12.106], [-2.992, 6.125, 12.326], [-5.861, 6.267, 12.419], [-2.963, 3.755, 12.442], [-0.838, 9.508, 12.452], [3.538, 6.066, 12.642], [-0.836, 7.068, 12.909], [1.393, 2.824, 13.775], [0.911, 5.586, 13.658], [-1.44, 2.672, 13.933], [-2.301, 10.718, 13.927], [-4.475, 7.371, 14.142], [-4.483, 4.962, 14.435], [-2.327, 8.286, 14.493], [0.503, 8.34, 14.649], [-1.799, 5.464, 14.676], [-4.41, 10.379, 14.973], [-7.138, 6.812, 14.967], [0.0, 4.006, 15.407], [2.502, 6.737, 15.073], [-0.993, 7.186, 16.287], [-3.238, 4.001, 16.266], [-3.669, 6.85, 16.456], [-1.432, 9.982, 16.481], [1.106, 5.621, 16.796], [-1.274, 2.374, 16.799], [1.564, 2.611, 16.744], [3.814, 5.712, 17.117], [-3.686, 9.295, 17.176], [-5.952, 6.268, 17.183], [-1.531, 5.138, 17.553], [0.696, 8.246, 17.668], [-1.967, 7.933, 18.445], [-4.224, 4.856, 18.392], [0.186, 3.715, 18.622], [2.423, 6.837, 18.823], [2.514, 4.274, 18.968], [0.251, 1.262, 18.981], [-4.609, 7.559, 19.059], [-2.28, 10.646, 19.118], [0.213, 6.132, 19.547], [-2.058, 3.13, 19.554], [-2.48, 5.91, 19.736], [-0.2, 8.969, 19.808], [-3.613, 9.276, 20.602], [-6.067, 6.186, 20.705], [1.05, 3.004, 20.962], [3.425, 6.012, 20.981], [-1.703, 7.653, 21.339], [-3.951, 4.652, 21.284], [-1.098, 4.819, 21.529], [1.089, 7.844, 21.61], [1.174, 5.418, 21.946], [-1.159, 2.366, 21.848], [-4.434, 7.411, 21.856], [-1.957, 10.324, 22.11], [-4.692, 9.966, 22.713], [-7.007, 7.132, 22.858], [-2.545, 5.916, 23.098], [-0.287, 8.997, 23.346]]}}], "notes_on_the_results": {"notes": ["the search could add or remove atoms at the chemical potentials given, as if from a reservoir, and the interface energy includes what that gained; had the two crystals been their only source, with pure elements left over, the same cells would give 2.00 J/m², or less if those elements reacted in turn", "the valence edge is the highest level on the k-mesh, without spin–orbit coupling, so the gap and the hole barrier may be a little over this method's converged values"]}, "run_times": ["structure search with the learned potential PET-MAD, 2 runs (228 to 238 atoms): 879 to 1,270 s each on 16 vCPUs (Intel Xeon).", "r²SCAN relaxation, 2 runs (228 to 238 atoms): 644 to 2,041 s each on 16 vCPUs (Intel Xeon).", "r²SCAN single point (228 atoms): 771 s on 60 vCPUs (Intel Xeon).", "r²SCAN single point (238 atoms): 381 s on 60 vCPUs (Intel Xeon)."]}